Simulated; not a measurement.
{"formula": "Ti6Ir5Cu", "space_group": "Cmmm", "property": "Bader charges", "method": {"name": "r²SCAN, with Bader's analysis of the density", "program": "our DFT code", "known_error": "In our tests on over 100 crystals, our DFT code's and VASP's mean charges of an element differed by 0.01 e in the median, and by about 0.3 e at most, in perchlorates, where our DFT code's match a calculation with all the electrons."}, "notes": ["Sites are numbered by element in the order of the structure's list, and are given only where an element's atoms differ by 0.05 e or more.", "A Bader charge is not an oxidation state: in a salt it's usually smaller, and in an alloy it also counts how the atoms share the space.", "Our own script averages the atoms' charges, and gives any maximum of the density on a bond between two like atoms of a non-metal or metalloid to those atoms.", "Electrons between the atoms, as in an electride, count as an atom's unless the density has a maximum there.", "The values leave out spin–orbit coupling."], "structure": {"cell": {"a": 4.165, "b": 12.491, "c": 6.8}, "sites": [["Ti", "4k", 0, 0, 0.2536], ["Ti", "8n", 0, 0.3341, 0.2502], ["Ir", "2b", 0.5, 0, 0], ["Ir", "4i", 0, 0.168, 0], ["Ir", "4j", 0, 0.1636, 0.5], ["Cu", "2c", 0.5, 0, 0.5]], "relaxed_in": "r²SCAN", "starting_structure": "a calculated one from the Alexandria database"}, "values": {"mean_charges_e": {"Ti": 1.5, "Ir": -1.68, "Cu": -0.57}, "charges_of_unlike_sites_e": {"Ir1": -1.77, "Ir2": -1.49, "Ir3": -1.83}, "mean_basin_volumes_Å3": {"Ti": 9.2, "Ir": 21.5, "Cu": 14.2}}, "ground_state": {"method": "r²SCAN", "program": "our DFT code", "energy_above_hull_meV_per_atom": 22, "magnetic_order": "none"}, "run_times": {"this_property": ["Our DFT code, r²SCAN single point with Bader charges (12 atoms, 480 k-points): 54 s on 4 vCPUs (AMD EPYC)."]}}